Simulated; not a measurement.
{"formula": "BiSbTe3", "space_group": "P2/m", "property": "a dopant's or impurity's charge states, levels and formation energy", "of": {"defect": "interstitial Fe"}, "series": ["Guests between the atoms in BiSbTe3 (P2/m)", "Fe between the atoms in different crystals"], "results": {"r²SCAN+rVV10": {"method": {"name": "r²SCAN+rVV10 supercell at one k-point, searched from several starting structures in PBEsol, corrected for its size, and set against HSE06's band edges, with the energies of the states that are stable or nearly so from a larger supercell of 100 atoms at four k-points", "program": "VASP 6.6.1 for the supercells and the alignment of the band edges, and our DFT code for the host's permittivities, gap in HSE06 and competing phases, with our own scripts for the search, the relaxations and the size correction", "known_error": "As it's run here, against 10 measured levels of interstitials (all in Si or Ge), this method was 0.08 eV off on average, or 7% of the gap (18% at worst), where guessing mid-gap is 27% off. Any that it didn't find in the gap (2) count as at its edge. That passed our mark. For impurities of all sorts it missed our pass mark in Ge, since it lacked over a fifth of the levels and it often mistook the change from one guest to another: 29 levels were 24% of the gap off on average, and mostly too high. The tests of the method as it's run here weren't blind: the calculation, and our rules for which values count, were refined after results on those cases had been seen, though nothing was fitted to them. Formation energies were checked only for 8 interstitial 3d metals in Si, and were 0.43 eV (16%) from measured ones on average, and mostly too low.", "formation_energies": "They are VASP's, all lowered by 0.04 eV, which is our DFT code's difference from it on single points at a charge of +2, each with its own elements. That is because VASP's PAW files here are lighter."}, "values": {"host_band_gap_in_HSE06_eV": 0.6, "stable_charges": [3, 2, 1, 0], "further_charges_may_be_stable": true, "transition_levels": [{"charges": "+3/+2", "above_valence_band_eV": 0.07, "below_conduction_band_eV": 0.53}, {"charges": "+2/+1", "above_valence_band_eV": 0.32, "below_conduction_band_eV": 0.29}, {"charges": "+1/0", "above_valence_band_eV": null, "below_conduction_band_eV": null}], "formation_energy_with_fermi_level_at_valence_band_top_eV": {"+3": 0.55, "+2": 0.62, "+1": 0.94, "0": null}, "formation_energy_with_fermi_level_in_mid_gap_eV": 1.23, "growth_for_these_energies": {"favours_the_defect": "most", "chemical_potentials_from_elements_at_0_K_eV": {"Fe": 0.0}, "in_equilibrium_with": ["elemental Fe"]}, "unpaired_electrons": {"+3": 5, "+2": 4, "+1": 3}}, "bader_charges": {"method": "Bader's partition of r²SCAN+rVV10's density in our DFT code, on VASP's structures and spins, in units of e. They are usually much smaller than formal charges.", "by_the_cell's_charge": {"+3": {"guest": 0.74, "nearest_neighbours": [{"element": "Te", "count": 4, "mean_charge": -0.43, "in_the_perfect_crystal": -0.39}]}, "+2": {"guest": 0.77, "nearest_neighbours": [{"element": "Te", "count": 6, "mean_charge": -0.44, "in_the_perfect_crystal": -0.38}]}, "+1": {"guest": 0.59, "nearest_neighbours": [{"element": "Sb", "count": 1, "mean_charge": 0.47, "in_the_perfect_crystal": 0.6}, {"element": "Te", "count": 5, "mean_charge": -0.43, "in_the_perfect_crystal": -0.39}]}}}, "second_code": {"method": "Our DFT code repeated the stable states in r²SCAN+rVV10 as single points on VASP's structures and spins, with its own PAW files and its own energies of the elements. It then searched each for a lower electronic state, with the spin free and the atoms held. The structures, the band edges, any change in a larger supercell and any hydrogen-like estimate are taken from the first calculation, so those aren't checked.", "levels_above_valence_band": {"(+3/+2)": {"VASP_eV": 0.07, "dft_eV": 0.07, "difference_as_percent_of_the_gap": 0.2}, "(+2/+1)": {"VASP_eV": 0.32, "dft_eV": 0.33, "difference_as_percent_of_the_gap": 2.6}}, "formation_energy_from_the_elements_in_mid_gap": {"VASP_eV": 1.26, "dft_eV": 1.23, "difference_as_percent": -2.8}, "search_by_charge": {"+3": "It found no state more than 0.05 eV lower.", "+2": "It found no state more than 0.05 eV lower.", "+1": "It found no state more than 0.05 eV lower."}}}, "HSE06": {"method": {"name": "HSE06 supercell at one k-point, with the atoms relaxed from where r²SCAN+rVV10 left them after a search in PBEsol, and corrected for its size, with r²SCAN+rVV10's changes of energy in a larger supercell of 100 atoms at four k-points", "program": "Our DFT code, after the semilocal runs in VASP 6.6.1, with our own scripts for the search, the relaxations and the size correction", "known_error": "As it's run here, against 9 measured levels of interstitials (all in Si or Ge), this method was 0.13 eV off on average, or 12% of the gap (28% at worst), where guessing mid-gap is 26% off. Any that it didn't find in the gap (2) count as at its edge. That missed our pass mark, since it lacked over a fifth of the levels. It gave no value for 1 more. For impurities of all sorts it missed our pass mark in Ge, since it lacked over a fifth of the levels and it often mistook the change from one guest to another: 30 levels were 24% of the gap off on average, and mostly too high. The tests of the method as it's run here weren't blind: the calculation, and our rules for which values count, were refined after results on those cases had been seen, though nothing was fitted to them."}, "values": {"host_band_gap_eV": 0.63, "stable_charges": [2, 1, 0], "further_charges_may_be_stable": true, "transition_levels": [{"charges": "+2/+1", "above_valence_band_eV": 0.59, "below_conduction_band_eV": 0.04}, {"charges": "+1/0", "above_valence_band_eV": null, "below_conduction_band_eV": null}]}}, "DD-RSH-CAM": {"method": {"name": "DD-RSH-CAM supercell at one k-point, with the atoms relaxed from where r²SCAN+rVV10 left them after a search in PBEsol, and also from where the other hybrid did, and corrected for its size, with r²SCAN+rVV10's changes of energy in a larger supercell of 100 atoms at four k-points", "program": "Our DFT code, after the semilocal runs in VASP 6.6.1, with our own scripts for the search, the relaxations and the size correction", "known_error": "As it's run here, against 9 measured levels of interstitials (all in Si or Ge), this method was 0.23 eV off on average, or 20% of the gap (54% at worst), and mostly too high, where guessing mid-gap is 26% off. Any that it didn't find in the gap (2) count as at its edge. That missed our pass mark, since it lacked over a fifth of the levels. It gave no value for 1 more. For impurities of all sorts it missed our pass mark in Ge, since it lacked over a fifth of the levels and it often mistook the change from one guest to another: 30 levels were 23% of the gap off on average, and mostly too high. The tests of the method as it's run here weren't blind: the calculation, and our rules for which values count, were refined after results on those cases had been seen, though nothing was fitted to them."}, "values": {"host_band_gap_eV": 0.47, "stable_charges": null, "transition_levels": [{"charges": "+2/+1", "above_valence_band_eV": null, "below_conduction_band_eV": null}, {"charges": "+1/0", "above_valence_band_eV": null, "below_conduction_band_eV": null}]}}}, "formation_energy_from_the_elements_in_mid_gap": {"about": "The guest comes from its element at 0 K, and any atom that it replaces returns to its own, so no compound limits their chemical potentials. The Fermi level is in the middle of HSE06's gap, and each method has its own lowest charge there. The elements have r²SCAN's structures and magnetic orders in each method, but for weak moments and moves worth under 0.05 eV, and any change that r²SCAN found in a larger supercell is added in each. Unless it's noted otherwise, the r²SCAN and rev-vdW-DF2 values are VASP's, shifted by our DFT code's difference from it on single points in r²SCAN. The HSE06 value comes from the same code and supercells as its levels, with no dispersion forces. The rev-vdW-DF2 value comes from single points in VASP on r²SCAN's structures and spins, at each charge within 0.5 eV of the lowest in r²SCAN. HSE06's and rev-vdW-DF2's formation energies haven't been checked against measurements. The charge in mid-gap is +2 in r²SCAN+rVV10, +2 in HSE06, 0 in rev-vdW-DF2. HSE06's value rests on elemental Fe, and a hybrid is poorly suited to a magnetic metal.", "r²SCAN+rVV10": {"program": "VASP, shifted towards our DFT code", "charge": 2, "energy_eV": 1.23}, "HSE06": {"program": "our DFT code", "charge": 2, "energy_eV": 0.38, "by_charge_with_fermi_level_at_valence_band_top_eV": {"+2": -0.25, "+1": 0.34}}, "rev-vdW-DF2": {"program": "VASP, shifted towards our DFT code", "charge": 0, "energy_eV": 1.44}, "agreement": {"on_the_sign": "they agree", "spread_eV": 1.06, "spread_as_percent_of_the_mean_size": 104}}, "explaining_quantities": {"about": "These are for the first supercell, and the charges that came out stable, except those whose energy is only an estimate. Each functional relaxes from the last one's structure, and stops once it's predicted to gain under 8 meV more (16 in r²SCAN, after its first step), so distances may be a few hundredths of an Å off its own minimum, or still the last one's. One k-point can split bonds that should be equal, by as much as 6% for a soft centre in a narrow gap, and so a splitting of that size doesn't show a real distortion. A guest's move off its site may be false too. Orbitals are Kohn–Sham ones at the supercell's one k-point, which misses the band edges, and count from that functional's own valence-band top with no correction for the cell's charge, so they aren't transition levels. The nearest atoms needn't all be bonded.", "host_band_edges_on_r²SCAN+rVV10's_structure_with_the_mean_potentials_aligned": {"r²SCAN+rVV10": {"valence_band_top_eV": 0.0, "conduction_band_bottom_eV": 0.44}, "HSE06": {"valence_band_top_eV": -0.16, "conduction_band_bottom_eV": 0.44}}, "host_static_permittivity_in_r²SCAN_principal_values": [27.1, 157.0, 159.9], "r²SCAN+rVV10": {"moments_and_shares": "within VASP's atomic spheres", "by_charge": {"+3": {"nearest_atoms_Å": {"Te": [2.53, 2.58, 2.59, 2.6]}, "largest_move_of_a_host_atom_Å": 0.31, "the_cell's_moment_μB": 5, "moment_on_the_guest_μB": 3.42, "highest_filled_orbital": {"eV": -0.22, "percent_on_the_guest": 3}, "lowest_empty_orbital": {"eV": 0.21, "percent_on_the_guest": 59}}, "+2": {"nearest_atoms_Å": {"Te": [2.78, 2.79, 2.82, 2.84, 2.85, 2.86], "Sb": [3.43, 3.45]}, "largest_move_of_a_host_atom_Å": 0.24, "the_cell's_moment_μB": 4, "moment_on_the_guest_μB": 3.29, "highest_filled_orbital": {"eV": -0.24, "percent_on_the_guest": 1}, "lowest_empty_orbital": {"eV": 0.39, "percent_on_the_guest": 60}}, "+1": {"nearest_atoms_Å": {"Te": [2.6, 2.73, 2.81, 2.9, 3.08], "Sb": [2.72]}, "largest_move_of_a_host_atom_Å": 0.26, "the_cell's_moment_μB": 3, "moment_on_the_guest_μB": 2.95, "highest_filled_orbital": {"eV": -0.12, "percent_on_the_guest": 57}, "lowest_empty_orbital": {"eV": 0.62, "percent_on_the_guest": 4}}}}, "HSE06": {"moments_and_shares": "Hirshfeld's and Voronoi's, in our DFT code", "by_charge": {"+2": {"nearest_atoms_Å": {"Te": [2.82, 2.82, 2.86, 2.87, 2.88, 2.89], "Sb": [3.42, 3.43]}, "largest_move_of_a_host_atom_Å": 0.22, "the_cell's_moment_μB": 4, "moment_on_the_guest_μB": 3.51, "highest_filled_orbital": {"eV": -0.23, "percent_on_the_guest": 1}, "lowest_empty_orbital": {"eV": 0.88, "percent_on_the_guest": 6}}, "+1": {"nearest_atoms_Å": {"Te": [2.66, 2.77, 2.82, 2.97, 3.07], "Sb": [2.73]}, "largest_move_of_a_host_atom_Å": 0.29, "the_cell's_moment_μB": 3, "moment_on_the_guest_μB": 3.11, "highest_filled_orbital": {"eV": -0.19, "percent_on_the_guest": 12}, "lowest_empty_orbital": {"eV": 0.88, "percent_on_the_guest": 3}}}}, "DD-RSH-CAM": {"moments_and_shares": "Hirshfeld's and Voronoi's, in our DFT code", "by_charge": {"+2": {"is_settled": false, "nearest_atoms_Å": {"Te": [2.86, 2.86, 2.89, 2.91, 2.91, 2.92], "Sb": [3.43, 3.43]}, "largest_move_of_a_host_atom_Å": 0.23, "the_cell's_moment_μB": 4, "moment_on_the_guest_μB": 3.73, "highest_filled_orbital": {"eV": -0.25, "percent_on_the_guest": 1}, "lowest_empty_orbital": {"eV": 0.71, "percent_on_the_guest": 2}}}}}, "structure": {"host": {"relaxed_in": "r²SCAN+rVV10", "relaxed_by": "our DFT code", "cell": {"a": 7.526, "b": 4.339, "c": 10.692, "beta": 103.61}, "sites": [["Bi", "2m", 0.3967, 0, 0.1951], ["Sb", "2n", 0.1013, 0.5, 0.8084], ["Te", "1a", 0, 0, 0], ["Te", "1e", 0.5, 0.5, 0], ["Te", "2m", 0.2064, 0, 0.646], ["Te", "2n", 0.2771, 0.5, 0.3604]], "starting_structure": "an ordered model of a disordered alloy, made by putting other elements into a structure from the Materials Project or the Crystallography Open Database and relaxing it with the learned potential PET-OMat"}, "defect_in_r²SCAN+rVV10": {"supercell_vectors_Å": [[-7.526, 8.678, 0.004], [5.016, 4.339, 10.388], [2.51, 8.678, -10.393]], "the_16_nearest_atoms_from_the_guest_by_charge_Å": {"+3": [["Te", 0.06, -0.01, 2.53], ["Te", 1.36, 2.08, -0.68], ["Te", 1.32, -2.11, -0.71], ["Te", -2.52, -0.03, -0.62], ["Bi", -1.23, 2.16, -2.4], ["Bi", -1.28, -2.22, -2.45], ["Sb", 2.6, -0.04, -2.57], ["Te", 0.01, -0.02, -4.43], ["Te", 3.7, -2.15, 2.27], ["Te", 0.04, 4.31, 2.2], ["Bi", -1.33, 2.27, 4.07], ["Sb", 2.71, 0.01, 4.02], ["Te", 3.72, 2.15, 2.27], ["Bi", -1.35, -2.3, 4.06], ["Te", 0.02, -4.34, 2.19], ["Te", -3.84, -2.17, 2.29]], "+2": [["Te", -1.13, 2.02, -1.55], ["Te", 1.1, -2.03, 1.57], ["Te", 2.39, 0.0, -1.5], ["Te", 1.11, 2.08, 1.58], ["Te", -1.15, -2.09, -1.56], ["Te", -2.42, -0.01, 1.51], ["Sb", 0.0, -0.03, -3.43], ["Sb", -0.03, 0.03, 3.44], ["Te", 2.47, 4.36, -1.4], ["Te", 2.48, -4.37, -1.42], ["Te", -2.51, 4.36, 1.45], ["Te", -2.51, -4.37, 1.42], ["Te", 5.07, -0.02, 1.41], ["Te", -5.11, 0.01, -1.4], ["Bi", 3.77, -2.12, 3.18], ["Sb", 0.08, -4.35, -3.16]], "+1": [["Te", 1.27, 1.97, 1.14], ["Sb", -0.04, -0.44, 2.68], ["Te", -1.18, 1.65, -1.83], ["Te", -2.57, -0.44, 1.05], ["Te", 2.32, -0.4, -1.69], ["Te", 1.14, -2.63, 1.14], ["Te", -1.21, -2.6, -1.86], ["Sb", -0.07, -0.45, -3.6], ["Te", -2.5, 3.92, 1.12], ["Sb", -0.12, 3.95, 2.89], ["Te", 2.47, 4.01, -1.75], ["Bi", -3.8, 1.76, 2.89], ["Bi", 3.81, 1.73, 2.9], ["Te", 5.04, -0.43, 1.13], ["Bi", 3.67, 1.79, -3.42], ["Te", -1.3, 1.74, 4.89]]}}}, "notes": {"on all the methods": ["Charges from +4 to 0 were calculated, in a supercell of 50 atoms whose images lie 11.5 Å apart. There, at one mean-value k-point, away from Γ, VASP relaxed 165 defect structures with PBEsol, and then, with r²SCAN+rVV10, the best at each charge that the defect held. A relaxation stops, often at its first step in the second functional, once it is predicted to gain under 4 meV more in the first or 8 meV in the second (16 after its first step), and that gain is counted. One that runs out of steps may have up to 50 meV left. The size correction (after Kumagai and Oba) uses a static permittivity of 27 to 160 by axis. Across a direct gap of only 0.47 eV that permittivity may be too large, and so the correction too small. It may also be unconverged. Of the structures in PBEsol, 96 began from random places, at charges of +3, +2, +1 and 0. An earlier best structure at each such charge was also relaxed further in PBEsol, towards a tolerance of 0.2 meV. Where PBEsol left other forms near the best there, the lowest few were relaxed in r²SCAN+rVV10 too. Last, five in PBEsol began from the best structure of a nearby charge. That stage, with its finds carried to nearby charges, lowered the first supercell's own state by 0.28 eV at +3 and 0.07 eV at +1. Since the first supercell's size can decide between close structures, four more of them, at charges of +3, +2, +1 and 0, were relaxed in r²SCAN+rVV10 in a larger one too. No clearly lower state came of that.", "Only its likeliest places and some random ones were calculated, so a lower one may have been missed.", "A guest that takes a host atom's site, and leaves that atom between the others, can count as this defect too, but the search often misses such forms. The values aren't compared with those of the two as separate defects, which may cost less.", "Only the nearest neighbours are listed, so longer bonds may be left out.", "Every value leaves out spin–orbit coupling, which in r²SCAN+rVV10 narrows the host's gap by 0.35 eV (78%).", "The host was relaxed with its symmetry kept. On a coarser k-mesh that both codes took, VASP's gap with the supercell's PAW files differs from our DFT code's in HSE06 by −0.069 eV (−11.4%), and in DD-RSH-CAM by −0.055 eV (−11.9%). The conduction-band bottom is set by our DFT code's gap, so depths below it from VASP's cells would change by as much against VASP's own.", "DD-RSH-CAM's share of exact exchange comes from the electronic permittivity in r²SCAN, and wasn't made self-consistent. Fitted to the screening in the random-phase approximation on r²SCAN's bands, its inverse range is 1.17 Å⁻¹.", "Spin–orbit coupling closes the host's gap in r²SCAN, or nearly does, and may invert its bands, so that gap's change may understate how far the edges move.", "The search can still miss a lower structure. In 91 settled defects of a random sample, twelve further random starting structures at each charge that they held lowered the least energy at some Fermi level by over 0.1 eV in 11, in r²SCAN's first supercell. The median of those falls was 0.4 eV (17% of the gap), and the largest 1.9 eV. Counting unstable charges too, 27 of 424 states fell by over 0.1 eV. This record's search had one more round than was tested there, and how often that still misses a structure wasn't measured.", "At a charge of +3 and +1, the search's last stage replaced its earlier state, for a gain of under 0.5 eV. That earlier state could still be the lower in a larger supercell or a hybrid.", "To scale any error here, 0.1 eV is 17% of this crystal's gap in HSE06. The tests and other runs of ours that the methods' notes cite mostly used earlier builds of the programs."], "on r²SCAN+rVV10": ["Aligned by the mean electrostatic potential, HSE06's valence-band top lies 0.16 eV below r²SCAN+rVV10's, and its conduction-band bottom 0.01 eV above r²SCAN+rVV10's, whose gap is 0.44 eV with the supercell's settings. Unless it is said below, a deep level stays put while those edges move, so its depth changes by that edge's shift.", "With r²SCAN+rVV10, VASP also relaxed the states that are stable or nearly so in a larger supercell, of 100 atoms whose images lie 15.1 Å apart, and corrected them likewise. That changed their energies by +0.09 eV at +3, +0.07 eV at +2, +0.06 eV at +1 and +0.08 eV at 0. In that cell they and the perfect crystal were last relaxed with four k-points in place of one, which by itself changed their energies by up to 0.04 eV. The results include those changes, while the structures and the relaxation that follows a capture are the first cell's. Any other charge takes the change of the nearest one that was repeated. Counting from the valence-band top, the first cell alone gave (+3/+2) at 0.09 eV; (+2/+1) at 0.32 eV; (+1/0) at 0.60 eV.", "The level (+1/0) isn't given: a further electron may well be held like the one before it, but this method can't show how deeply. It isn't known whether the defect can turn negative.", "At a charge of +2, with four unpaired electrons and 89% of the atoms' spin on one Fe, it has 6 Te at 2.78 to 2.86 Å. At a charge of +1, with three unpaired electrons and 93% of the atoms' spin on one Fe, it has 5 Te at 2.60 to 3.08 Å and 1 Sb at 2.72 Å. At a charge of +3, with five unpaired electrons and 80% of the atoms' spin on one Fe, it has 4 Te at 2.53 to 2.60 Å.", "At a charge of +1 the defect can capture a hole from the valence-band top, which frees 0.32 eV. The atoms then move, by 9.9 amu^½ Å in mass-weighted distance, and give 0.33 eV to phonons. Of that relaxation, 0.08 eV is the correction for the cell's size, mostly for the ions' polarisation beyond it. The motion and its forces are only those within the cell. Any error in HSE06's gap passes into these energies. With the atoms held, the captured hole's level lies near its band as the supercell's own run has that, which needn't be at the edge from which these energies count. So it may be mixed with that band's states, which would weaken the forces, and the phonons' energy, the Huang–Rhys factor and any emission's width aren't settled. This isn't the light of a transition within Fe's own d or f shells, which wasn't calculated. In our tests of an earlier version of this method in GaN, emission peaks were 0.15 to 0.9 eV too low, or 4 to 26% of its gap. In r²SCAN+rVV10 a larger supercell with four k-points makes the relaxation energy 27% lower. If the defect's level is nearly degenerate, those four can hide a real Jahn–Teller distortion, and that cell's value may itself be too low. Neither cell's value is known to be right. This capture's own is the first cell's, so it and the distance, Huang–Rhys factor, barrier and emission that go with it can't be trusted. The zero-phonon line doesn't depend on it.", "Where Fe has a partly filled d or f shell, its levels are less sure, since r²SCAN misplaces such a shell. That near the valence-band top, and at so high a charge, (+3/+2) may not lie in the gap at all, given the error of the correction for the cell's size.", "These further numbers aren't settled. By r²SCAN+rVV10's own states, at +4, +3, +2, +1 and 0, (+1/0) lies 0.01 eV inside the conduction band.", "These numbers aren't settled, and are only for information. With the Fermi level at the valence-band top, the formation energy came out at 1.54 eV or less at a charge of 0. A bound isn't a run's energy, but that of the next charge with a weakly bound carrier added.", "The level (+3/+2) lies inside r²SCAN's own valence band, and would leave the gap if it moved with that edge to HSE06's.", "The chemical potentials rest on energies at 0 K in r²SCAN+rVV10, by our DFT code, of the elements, the host and any competing phases, each relaxed within its symmetry and searched for lower magnetic states in small cells. Those phases were picked from lists of known and predicted crystals by earlier calculations and learned potentials' estimates, so one may have been missed. Unmeasured cells that seem to be only the host with a little of the guest weren't counted."], "on HSE06": ["Our DFT code then relaxed the perfect cell and five of the defect's structures in HSE06, on the same lattice but without dispersion forces. The perfect cell's atoms moved by up to 0.05 Å, which gained 0.05 eV, and the defect's structures were given the same moves beforehand. The valence-band top and the gap of 0.63 eV are HSE06's by our DFT code for the crystal's own cell, whose atoms were relaxed likewise, but on a k-mesh and with its symmetry kept. That widened the gap by 0.03 eV.", "At each structure's end our DFT code searched for a lower electronic state, with the net spin free. The atoms were held in that search, so it can miss a state that is lower only once they have moved. For the states that count it found none more than 0.03 eV lower.", "With r²SCAN+rVV10, VASP also relaxed the states that are stable or nearly so in a larger supercell, of 100 atoms whose images lie 15.1 Å apart, and corrected them likewise. That changed their energies by +0.09 eV at +3, +0.07 eV at +2, +0.06 eV at +1 and +0.08 eV at 0. In that cell they and the perfect crystal were last relaxed with four k-points in place of one, which by itself changed their energies by up to 0.04 eV. HSE06 wasn't run in that cell, and its energies at those charges are given the same changes. Any other charge takes the change of the nearest one that was repeated.", "As the Fermi level rises through the gap, the defect's charge goes from +2 to +1, then 0. (+2/+1) lies 0.59 eV above the valence-band top and 0.04 eV below the conduction-band bottom. (+1/0) isn't settled: at a charge of 0, a further electron may well be held like the one before it, but this method can't show by how much. It isn't known whether the defect can turn negative.", "Counting from the valence-band top, the study from r²SCAN+rVV10's energies, in HSE06's gap of 0.60 eV on r²SCAN's structure, has (+3/+2) at 0.07 eV; (+2/+1) at 0.32 eV; (+1/0) not settled.", "At a charge of +2, with four unpaired electrons and 88% of the atoms' spin on one Fe, it has 6 Te at 2.82 to 2.89 Å and 2 Sb at 3.43 Å. At a charge of +1, with three unpaired electrons and 91% of the atoms' spin on one Fe, it has 5 Te at 2.66 to 3.07 Å and 1 Sb at 2.73 Å.", "The defect's own relaxation in HSE06 gained 0.04 eV at +3, 0.02 eV at +2, 0.04 eV at +1 and 0.17 eV at 0.", "Where Fe has a partly filled d or f shell, its levels are less sure, since its starting structures and spins come from semilocal functionals, and a hybrid too can misplace such a shell.", "These further numbers aren't settled. By HSE06's own states, at +3, +2, +1 and 0, (+1/0) lies 0.31 eV inside the conduction band. The energy of so spread an electron depends on the cell. At its one k-point, the perfect crystal's lowest empty level lies 0.27 eV above the conduction-band bottom, and the electron gains up to 0.08 eV by exchange with itself."], "on DD-RSH-CAM": ["Our DFT code then relaxed the perfect cell and six of the defect's structures in DD-RSH-CAM, on the same lattice but without dispersion forces. The perfect cell's atoms moved by up to 0.02 Å, which gained 0.00 eV, and the defect's structures were given the same moves beforehand. The valence-band top and the gap of 0.47 eV are DD-RSH-CAM's by our DFT code for the crystal's own cell, whose atoms were relaxed likewise, but on a k-mesh and with its symmetry kept. That widened the gap by 0.01 eV. DD-RSH-CAM's share of exact exchange falls from 100% at short range to 3% at long range, which is the inverse of the crystal's electronic permittivity, and is half way between at 0.4 Å.", "At each structure's end our DFT code searched for a lower electronic state, with the net spin free. The atoms were held in that search, so it can miss a state that is lower only once they have moved. For the states that count it found none more than 0.03 eV lower.", "At a charge of +1 the defect was also relaxed from the structure and spin that it has in HSE06, which gave no clearly lower state that it holds tightly.", "With r²SCAN+rVV10, VASP also relaxed the states that are stable or nearly so in a larger supercell, of 100 atoms whose images lie 15.1 Å apart, and corrected them likewise. That changed their energies by +0.09 eV at +3, +0.07 eV at +2, +0.06 eV at +1 and +0.08 eV at 0. In that cell they and the perfect crystal were last relaxed with four k-points in place of one, which by itself changed their energies by up to 0.04 eV. DD-RSH-CAM wasn't run in that cell, and its energies at those charges are given the same changes. Any other charge takes the change of the nearest one that was repeated.", "As the Fermi level rises through the gap, the defect's charge seems to go from +2 to +1, then 0. (+2/+1) isn't settled: at a charge of +1, a further electron may well be held like the one before it, but this method can't show by how much. (+1/0) isn't settled: at a charge of +1, a further electron may well be held like the one before it, but this method can't show by how much. It isn't known whether the defect can turn negative.", "Counting from the valence-band top, the study from r²SCAN+rVV10's energies, in HSE06's gap of 0.6 eV, has (+3/+2) at 0.07 eV; (+2/+1) at 0.32 eV; (+1/0) not settled. That puts (+3/+2) 0.54 eV and (+2/+1) 0.29 eV below HSE06's conduction-band bottom.", "At a charge of +2, with four unpaired electrons and 93% of the atoms' spin on one Fe, it has 6 Te at 2.86 to 2.92 Å and 2 Sb at 3.43 Å.", "In DD-RSH-CAM some of the charge is in a band at a charge of +3, so that state is left out.", "The defect's own relaxation in DD-RSH-CAM gained 0.08 eV at +2, 0.33 eV at +1 and 0.57 eV at 0.", "Where Fe has a partly filled d or f shell, its levels are less sure, since its starting structures and spins come from semilocal functionals, and a hybrid too can misplace such a shell.", "These further numbers aren't settled. By DD-RSH-CAM's own states, at +3, +2, +1 and 0, (+2/+1) lies 0.18 eV inside the conduction band, and (+1/0) lies 0.59 eV inside the conduction band. The energy of so spread an electron depends on the cell. At its one k-point, the perfect crystal's lowest empty level lies 0.25 eV above the conduction-band bottom, and the electron gains up to 0.06 eV by exchange with itself."]}, "run_times": ["HSE06 single point, with a search for lower states, in our DFT code (50 atoms): 541 s on 8 vCPUs (Intel Xeon).", "HSE06 relaxation, with a search for lower states, in our DFT code, 6 runs (50 to 51 atoms): 288 to 6,127 s each on 8 vCPUs (AMD EPYC, Intel Xeon).", "HSE06 band edges of the host in our DFT code, 2 runs (10 atoms): 20 to 28 s each on 16 vCPUs (AMD EPYC).", "HSE06 relaxation of the host's own cell in our DFT code (10 atoms): 47 s on 8 vCPUs (AMD EPYC).", "DD-RSH-CAM single point, with a search for lower states, in our DFT code (50 atoms): 763 s on 8 vCPUs (Intel Xeon).", "DD-RSH-CAM relaxation, with a search for lower states, in our DFT code, 7 runs (50 to 51 atoms): 314 to 35,049 s each on 8 vCPUs (AMD EPYC, Intel Xeon).", "DD-RSH-CAM band edges of the host in our DFT code, 2 runs (10 atoms): 23 to 28 s each on 16 vCPUs (AMD EPYC).", "DD-RSH-CAM relaxation of the host's own cell in our DFT code (10 atoms): 58 s on 8 vCPUs (AMD EPYC).", "HSE06 single point of a reference in our DFT code (1 atoms): 43 s on 8 vCPUs (AMD EPYC).", "r²SCAN+rVV10 single point, with a search for lower states, in our DFT code, 4 runs (50 to 51 atoms): 142 to 534 s each on 8 vCPUs (AMD EPYC, Intel Xeon).", "r²SCAN+rVV10 single point of a reference in our DFT code (1 atoms): 4 s on 8 vCPUs (AMD EPYC)."]}